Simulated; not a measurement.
{"formula": "C7H9CoNO7", "space_group": "P-1", "property": "effective masses", "method": {"name": "r²SCAN+U+rVV10 without spin–orbit coupling or phonons, as the bare bands' conductivity masses, averaged over each edge's carriers at 300 K", "program": "The DFT code and BoltzTraP2 26.3.1"}, "notes": ["A carrier's mass is the harmonic mean over directions.", "The distance to the next band is the least at one k-point, among the states within 0.1 eV of the edge.", "A density-of-states mass is that of one band with both spins which would hold as many carriers.", "The moments are held in their order, which a real crystal may have lost at 300 K. Another order, even of nearly the same energy, can halve or double a heavy mass.", "Values are capped at 50 mₑ. A heavier mass is only rough, and the interpolation's noise can make it far too light.", "These masses can depend strongly on the U, and with the same U two codes differed by a quarter in one of our tests. Real carriers in such a crystal may hop as small polarons, which are left out.", "Coordinates of k are in the reciprocal axes of the conventional cell.", "The remaining notes are on the crystal's structure and ground state.", "In our tests on oxides, the gap in r²SCAN with a U missed measured ones by 0.5 eV on average, and was about as often too wide as too narrow.", "r²SCAN+U+rVV10 can choose the wrong magnetic order, or give one to a crystal that really has none."], "caution": "Some of these results are doubtful; see the notes after them.", "structure": {"cell": {"a": 7.023, "b": 7.882, "c": 8.906, "alpha": 75.78, "beta": 67.14, "gamma": 76.16}, "sites": [["N", "2i", 0.2193, 0.042, 0.2123], ["H", "2i", -0.0006, 0.8051, 0.4698], ["H", "2i", 0.121, 0.5458, 0.1181], ["H", "2i", 0.1233, 0.9033, 0.092], ["H", "2i", 0.1782, 0.6438, 0.4854], ["H", "2i", 0.2293, 0.4493, 0.2528], ["H", "2i", 0.2969, 0.3455, 0.4948], ["H", "2i", 0.3511, 0.1668, 0.317], ["H", "2i", 0.4326, 0.6647, 0.0574], ["H", "2i", 0.4746, 0.4492, 0.3556], ["Co", "2i", 0.0231, 0.7407, 0.7798], ["C", "2i", 0.2354, 0.357, 0.8503], ["C", "2i", 0.2435, 0.9045, 0.1394], ["C", "2i", 0.2811, 0.0385, 0.706], ["C", "2i", 0.3702, 0.0519, 0.2638], ["C", "2i", 0.415, 0.7708, 0.1215], ["C", "2i", 0.4292, 0.2198, 0.8223], ["C", "2i", 0.4505, 0.0738, 0.7517], ["O", "2i", 0.0645, 0.3065, 0.9467], ["O", "2i", 0.0977, 0.7529, 0.5287], ["O", "2i", 0.1951, 0.1616, 0.6223], ["O", "2i", 0.1927, 0.4324, 0.1619], ["O", "2i", 0.24, 0.883, 0.7608], ["O", "2i", 0.2579, 0.5129, 0.7759], ["O", "2i", 0.323, 0.4512, 0.4078]], "relaxed_in": "r²SCAN+U+rVV10 (U = 2.3 eV on Co)", "starting_structure": "a measured one from the Crystallography Open Database"}, "values": {"electron_mass_mₑ": 11, "electron_masses_by_direction_mₑ": {"at 26° from the normal to the bc plane": 6.0, "at 14° from b": 12, "at 3° from the normal to the ab plane": "over 50"}, "electron_mass_within_layers_mₑ": 7.9, "electron_density_of_states_mass_mₑ": 7.4, "effective_density_of_conduction_states_at_300_K_per_cm3": 5e+20, "conduction_bottom_at": "zone-boundary point k = (0, 0, 0.5)", "distance_to_the_next_conduction_band_of_its_spin_eV": 0.25, "distance_to_the_conduction_bottom_of_the_other_spin_eV": 0.02, "hole_mass_mₑ": 2.9, "hole_masses_by_direction_mₑ": {"at 8° from [1−10]": 1.5, "at 15° from [110]": 2.8, "at 3° from the normal to the ab plane": "over 50"}, "hole_mass_within_layers_mₑ": 2.0, "hole_density_of_states_mass_mₑ": 3.1, "effective_density_of_valence_states_at_300_K_per_cm3": 1.3e+20, "valence_top_at": "Γ", "distance_to_the_next_valence_band_of_its_spin_eV": 0.0, "distance_to_the_valence_top_of_the_other_spin_eV": 0.12}, "ground_state": {"method": "r²SCAN+U+rVV10", "program": "dft", "energy_above_hull_meV_per_atom": 128, "magnetic_order": "ferromagnetic", "kind_of_order_is_decided_in_this_method": false}, "notes_on_the_results": {"notes": ["Electrons, whose edge lies at the zone-boundary point k = (0, 0, 0.5): 5.97 mₑ at 26° from the normal to the bc plane, 11.8 at 14° from b and 86 at 3° from the normal to the ab plane, with a harmonic mean of 11.4. Within the layers the mass runs from 5.97 mₑ at 25° from the normal to the bc plane to 11.8 at 14° from b, with a harmonic mean of 7.93. Their density-of-states mass, that of one band with both spins which would hold as many carriers as all their valleys do, is 7.38 mₑ. At the edge's own wavevector, the next band of its spin lies 0.36 eV higher. Among the states within 0.1 eV of the edge, that vertical distance falls to about 0.25 eV. The other spin's edge lies about 0.02 eV higher.", "Holes, whose edge lies at Γ: 1.53 mₑ at 8° from [1−10], 2.83 at 15° from [110] and 60 at 3° from the normal to the ab plane, with a harmonic mean of 2.93. Within the layers the mass runs from 1.53 mₑ at 8° from [1−10] to 2.84 at 15° from [110], with a harmonic mean of 1.99. Their density-of-states mass, that of one band with both spins which would hold as many carriers as all their valleys do, is 3.06 mₑ. At the edge's own wavevector, the next band of its spin lies 0.05 eV lower. Among the states within 0.1 eV of the edge, that vertical distance falls to zero. The other spin's edge lies about 0.12 eV lower.", "HSE06 puts the valence top at zone-boundary point k = (0, 0.5, 0), so the holes' masses may differ from these.", "The remaining notes are on the crystal's structure and ground state.", "The magnetic order is undecided, since the lowest states are too close to rank with confidence.", "The gap depends on the order: in r²SCAN+U+rVV10 and on the same k-points, another state, with opposed spins and no net moment, has a gap that is 0.11 eV wider."], "on_the_method": {"known_error": "We have no test on magnets or on bands as narrow as its electrons', whose masses depend strongly on the functional and the U, and whose real carriers often hop as small polarons."}}, "run_times": {"this_property": ["r²SCAN+U+rVV10 single point with band energies, 5 runs (50 atoms, 96 k-points, spin-polarised): from 35 s (bands at 7 k-points) to 3.2 min (bands at 320 k-points) on 16 vCPUs, summing to 9.7 min.", "BoltzTraP2, band interpolation and Boltzmann transport (50 atoms, 12 bands, 340 irreducible k-points): 7 s on 4 vCPUs (Intel Xeon).", "Together these used 2.6 vCPU-hours."]}}